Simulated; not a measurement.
{"formula": "Ca4Ag3Ga", "space_group": "P4/mmm", "property": "electric field gradients and quadrupole couplings", "method": {"name": "r²SCAN", "program": "dft", "known_error": "In our tests on 74 crystals, 83 quadrupole couplings of various elements lay typically 10% from the measured ones, and within 25% four times in five, though small ones can be far off."}, "notes": ["The gradients are for atoms at rest. Vzz is the tensor's principal value of largest size. A coupling is the size of eQVzz/h, for the isotope's tabulated quadrupole moment Q (Stone, IAEA, INDC(NDS)-0833, 2021). A site's number counts its element's sites in the structure's order."], "caution": "Some of these results are doubtful; see the notes after them.", "structure": {"cell": {"a": 3.645, "c": 14.956}, "sites": [["Ca", "2g", 0, 0, 0.125], ["Ca", "2g", 0, 0, 0.3778], ["Ag", "1c", 0.5, 0.5, 0], ["Ag", "2h", 0.5, 0.5, 0.2517], ["Ga", "1d", 0.5, 0.5, 0.5]], "relaxed_in": "r²SCAN", "starting_structure": "a calculated one from the Alexandria database"}, "values": {"sites": {"Ca1": {"Vzz_1e21_V_per_m2": -0.39, "asymmetry": 0.0, "isotope": "43Ca", "quadrupole_coupling_size_MHz": 0.387, "highest_NQR_line_MHz": 0.083}, "Ca2": {"Vzz_1e21_V_per_m2": 0.13, "asymmetry": 0.0, "isotope": "43Ca", "quadrupole_coupling_size_MHz": 0.127, "highest_NQR_line_MHz": 0.027}, "Ag1": {"Vzz_1e21_V_per_m2": 1.11, "asymmetry": 0.0}, "Ag2": {"Vzz_1e21_V_per_m2": -2.04, "asymmetry": 0.0}, "Ga": {"Vzz_1e21_V_per_m2": -4.32, "asymmetry": 0.0, "Vzz_axis": "along c", "isotope": "69Ga", "quadrupole_coupling_size_MHz": 17.8, "highest_NQR_line_MHz": 8.92}}}, "ground_state": {"method": "r²SCAN", "program": "dft", "energy_above_hull_meV_per_atom": 34, "magnetic_order": "none"}, "notes_on_the_results": {"notes": ["At Ga, a coarser mesh of k-points changes the gradient by 5%.", "By Löwdin's projections, Ga's p orbital along the axis of Vzz holds 1.01 electrons, and the two across it 0.76 each on average. These counts move charge from anions to cations, so they compare only between sites with like neighbours, and to about 0.03 electron. In our tests such counts followed large changes of a gradient, but not always those of about 10%.", "At Ca1, Ca2, Ag1 and Ag2, a coarser mesh of k-points may change the gradient by up to a quarter, or by 0.04 × 10²¹ V/m² where it is small.", "The remaining notes are on the crystal's structure and ground state.", "Another structure of this formula, one from Alexandria in space group Pmm2, lies 11 meV per atom below the crystal."]}, "run_times": {"this_property": ["r²SCAN single point with electric field gradients (8 atoms, 1,936 k-points): 14 s on 16 vCPUs (AMD EPYC).", "r²SCAN single point with electric field gradients (8 atoms, 972 k-points): 42 s on 4 vCPUs (Intel Xeon).", "r²SCAN single point (8 atoms, 484 k-points): 34 s on 4 vCPUs (Intel Xeon).", "Together these used 8.8 vCPU-minutes."]}}